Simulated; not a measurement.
{"material": "amorphous B₄₀H₂₇C₂₃N₁₀ at 1.783 g/cm³", "family": "covalent amorphous films", "design": {"base": "B", "second": "N", "second_percent": 10, "third": "H", "third_percent": 27, "fourth": "C", "fourth_percent": 23, "packing": 70}, "nominal_atomic_percent": {"B": 40.0, "C": 23.0, "H": 27.0, "N": 10.0}, "method": "Learned potentials (NEPs) cooled 6 melts of about 122 atoms (starting temperature 3300 to 3800 K) at 7.4 to 31 K/ps, at the design's density. Of several coolings of each, the amorphous one of lowest energy was annealed by the learned potential PET-MAD. The amorphous ones were 6 from NEP89. r²SCAN+rVV10 then relaxed each glass's atoms at 0 K. Springs hindered gas molecules from forming while it was hot, and where there is Si they also hinder any O from bonding to C or H. The density is an input. So fast a quench leaves far more dangling bonds than a real film has, and the composition may really crystallise or unmix. VASP then calculated the cells in r²SCAN+rVV10 at one k-point, without spin. A cell counts as relaxed if no force is over 0.15 eV/Å. A learned potential proposes how the ions follow a strain or a field, and directions in which it slides are pinned. That can leave one cell's modulus a fifth too high. The moduli are Voigt's averages, an upper bound. Neighbours are counted within 0.4 Å of the sum of their covalent radii but not across four-membered rings, and their means are over the atoms other than hydrogen. The mean bond length averages each kind of bond's median, and leaves out bonds to hydrogen. The formation energy is from the elements' crystals and molecules, whose runs had their own cutoff and k-meshes, with no correction. The electrons' responses are plain r²SCAN's. The spectrum is of independent electrons on a finer mesh, with the empty bands raised by HSE06's shift. The index is at 633 nm, from ε∞ in a finite field, with that spectrum's dispersion. A defect's absorption can pull a cell's index below √ε∞.", "check_against_measurements": {"summary": "Against measurements on deposited films, at their measured densities, this method's mean error, and its root-mean-square error in a change, were: Young's modulus 15% high and 31% (9 cases, and 4 with no value); index 31% high and 76% (10 cases, and 7 with no value); dielectric constant κ 4% low and 23% (13 cases, and 1 with no value). Over amorphous materials of all sorts, they were 1% high and 2% for 50 bond lengths, and 1% high and 13% for 53 coordination numbers. The index did no better than predicting no change. No formation energy or thermal conductivity was compared.", "properties": {"Young's modulus": {"bar": "missed, with an error in a change of 31%, against a bar of 22% and 143% for predicting no change", "least_change_taken_as_resolved": "37%"}, "dielectric constant κ": {"bar": "missed, with an error in a change of 23%, against a bar of 15% and 40% for predicting no change", "least_change_taken_as_resolved": "27%"}, "mean bond length": {"bar": "missed, with an error in a change of 2.7% among films, against a bar of 2% and 22% for predicting no change", "least_change_taken_as_resolved": "4%"}, "mean coordination number": {"bar": "missed, with an error in a change of 13% (15% among films), against a bar of 10% and 69% for predicting no change", "least_change_taken_as_resolved": "17%"}}, "failed": {"refractive index": "an error in a change of 76%, against a bar of 3.5% and 18% for predicting no change"}}, "density_g_per_cm3": {"mean": 1.783, "standard_error": 0.0, "cells": 6}, "youngs_modulus_gpa": {"mean": 126.53, "standard_error": 3.86, "cells": 6}, "refractive_index": {"mean": 2.342, "standard_error": 0.019, "cells": 2}, "static_dielectric_constant": {"mean": 7.143, "standard_error": 1.029, "cells": 2}, "mean_coordination": {"mean": 3.796, "standard_error": 0.032, "cells": 6}, "mean_bond_length_angstrom": {"mean": 1.611, "standard_error": 0.005, "cells": 6}, "formation_energy_ev_per_atom": {"mean": -0.079, "standard_error": 0.017, "cells": 6}, "pressure_gpa": {"mean": -0.988, "standard_error": 0.423, "cells": 6}, "reuss_lower_bound_on_youngs_modulus_gpa": 111.613, "neighbours": {"B": {"B": {"number": 1.604, "median_distance_angstrom": 1.796}, "C": {"number": 1.444, "median_distance_angstrom": 1.591}, "H": {"number": 0.137, "median_distance_angstrom": 1.201}, "N": {"number": 0.717, "median_distance_angstrom": 1.463}}, "C": {"B": {"number": 2.518, "median_distance_angstrom": 1.591}, "C": {"number": 0.488, "median_distance_angstrom": 1.518}, "H": {"number": 0.905, "median_distance_angstrom": 1.097}}, "H": {"B": {"number": 0.202, "median_distance_angstrom": 1.201}, "C": {"number": 0.768, "median_distance_angstrom": 1.097}, "N": {"number": 0.066, "median_distance_angstrom": 1.016}}, "N": {"B": {"number": 2.877, "median_distance_angstrom": 1.463}, "C": {"number": 0.027, "median_distance_angstrom": 1.423}, "H": {"number": 0.178, "median_distance_angstrom": 1.016}}}, "notes_on_the_results": {"remarks": ["Cell 2 gave no response to a field. Its ε∞ was very uneven or far too large, as a level in the gap can make it, and is left out.", "Cell 3 gave no response to a field. Its ε∞ was very uneven or far too large, as a level in the gap can make it, and is left out.", "HSE06's highest filled and lowest empty levels at Γ, which may be a defect's, lie 1.66, 0.82, 0.68, 2.21 eV apart in the cells. It puts the six levels on each side of the gap 0.64 eV further apart, on average, than r²SCAN does.", "The cells' own indices are 2.371, 2.333.", "These cells' mean spectrum absorbs at the index's wavelength (α is about 50,000 cm⁻¹), so that figure is the real part."]}, "run_times": ["melt and quenches on learned NEPs in LAMMPS, and an anneal on PET-MAD-S 1.6, 6 runs (122 atoms): 5,360 to 6,363 s each on 4 vCPUs (AMD EPYC).", "r²SCAN+rVV10 relaxation in VASP, 6 runs (122 atoms): 328 to 891 s each on 16 vCPUs (AMD EPYC, Intel Xeon).", "r²SCAN response to a field in VASP, 4 runs (122 atoms): 956 to 1,902 s each on 16 vCPUs (AMD EPYC).", "r²SCAN+rVV10 force constants in VASP, 3 runs (122 atoms): 709 to 800 s each on 16 vCPUs (AMD EPYC).", "r²SCAN+rVV10 elastic constants in VASP, 6 runs (122 atoms): 580 to 1,493 s each on 16 vCPUs (AMD EPYC, Intel Xeon).", "HSE06 levels in VASP, 4 runs (122 atoms): 49 to 127 s each on 16 vCPUs (AMD EPYC, Intel Xeon).", "r²SCAN optical spectrum in VASP, 4 runs (122 atoms): 326 to 566 s each on 16 vCPUs (AMD EPYC).", "r²SCAN+rVV10 force constants in VASP, with no result: 345 s on 16 vCPUs (AMD EPYC)."]}